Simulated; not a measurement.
{"formula": "NaMnBi", "space_group": "P4/nmm", "property": "infrared spectrum", "method": {"name": "r²SCAN+rVV10, from the harmonic vibrations at Γ and the Born charges, with those charges from Berry phases, and with the electronic permittivity in HSE06", "program": "dft", "known_error": "In our tests of r²SCAN on 200 measured infrared and Raman lines of 41 crystals, half of the frequencies were within 1.6% and nine in ten within 7%, soft ones worst, but no intensity was compared with a measurement; none of those tests was on a magnet."}, "notes": ["In our tests HSE06's electronic permittivity was 5% below the measured one in MnO, and 7 to 25% below PBEsol+U's in four oxides.", "By symmetry, the optical modes are 2A1g + B1g + 3Eg, seen in Raman spectra alone; and 2A2u + 2Eu, seen in infrared spectra alone.", "Only a few kinds of bond are examined in naming a mode's motion, so it may also stretch others.", "The lines are at their harmonic, transverse frequencies. Stability away from Γ wasn't calculated. Intensities are areas, averaged over directions and for a mole of the formula as it's written. A relative one has the largest as 100, and is null where symmetry forbids the line. Brackets give the direction of the field that is absorbed. Only the main shares of the kinetic energy are given.", "The remaining notes are on the crystal's structure and ground state.", "The ground state's two gaps alone don't show whether spin–orbit coupling has inverted the bands.", "Without spin–orbit coupling, the gap in r²SCAN+rVV10 of a compound of Pb, Bi or Po can be far wider than the real one, as it is in PbTe and Bi₂Te₃.", "With spin–orbit coupling a gap in r²SCAN+rVV10 is usually too narrow, unless the bands are inverted, so it needn't be nearer the real one than the gap without.", "r²SCAN+rVV10 can choose the wrong magnetic order, or give one to a crystal that really has none."], "caution": "Some of these results are doubtful; see the notes after them.", "structure": {"origin_choice": 2, "cell": {"a": 4.504, "c": 7.603}, "sites": [["Na", "2c", 0.25, 0.25, 0.3432], ["Mn", "2a", 0.75, 0.25, 0], ["Bi", "2c", 0.25, 0.25, 0.7712]], "relaxed_in": "r²SCAN+rVV10", "starting_structure": "a calculated one from the Materials Project"}, "values": {"infrared_active_lines": 4, "strongest_line_cm-1": 156, "its_intensity_km_per_mol": 110, "total_intensity_km_per_mol": 320, "highest_polar_longitudinal_frequency_cm-1": 198, "lines": [{"frequency_cm-1": 52, "symmetry": "Eg", "relative_intensity": null, "raman_active": true, "kinetic_energy": "Bi 84%"}, {"frequency_cm-1": 93, "symmetry": "A1g", "relative_intensity": null, "raman_active": true, "kinetic_energy": "Bi 98%"}, {"frequency_cm-1": 129, "symmetry": "Eu (⊥ c)", "relative_intensity": 94, "raman_active": false, "kinetic_energy": "Na 91%"}, {"frequency_cm-1": 133, "symmetry": "Eg", "relative_intensity": null, "raman_active": true, "kinetic_energy": "Na 78%, Mn 22%"}, {"frequency_cm-1": 134, "symmetry": "A2u (∥ c)", "relative_intensity": 95, "raman_active": false, "kinetic_energy": "Na 86%"}, {"frequency_cm-1": 147, "symmetry": "A1g", "relative_intensity": null, "raman_active": true, "kinetic_energy": "Na 98%"}, {"frequency_cm-1": 156, "symmetry": "Eu (⊥ c)", "relative_intensity": 100, "raman_active": false, "kinetic_energy": "Mn 76%, Bi 23%", "motion": "stretches Mn–Bi"}, {"frequency_cm-1": 156, "symmetry": "B1g", "relative_intensity": null, "raman_active": true, "kinetic_energy": "Mn 100%", "motion": "stretches Mn–Bi"}, {"frequency_cm-1": 163, "symmetry": "Eg", "relative_intensity": null, "raman_active": true, "kinetic_energy": "Mn 66%, Na 17%, Bi 16%", "motion": "stretches Mn–Bi"}, {"frequency_cm-1": 198, "symmetry": "A2u (∥ c)", "relative_intensity": 0, "raman_active": false, "kinetic_energy": "Mn 80%", "motion": "stretches Mn–Bi"}]}, "ground_state": {"method": "r²SCAN+rVV10", "program": "dft", "energy_above_hull_meV_per_atom": 0, "magnetic_order": "antiferromagnetic"}, "notes_on_the_results": {"notes": ["The second strongest line, at 134 cm⁻¹, is 95% as strong as the strongest, so a small error could make them change places.", "The Born charges, as means over directions and each element's atoms, are 1.28 for Na, 0.82 for Mn and −2.10 for Bi. A line's dipole needn't follow from the mean Born charges, since their principal values run from 0.19 to 1.14 for Mn.", "Spin–orbit coupling may invert the bands, and these values, which leave it out, could then be far off."]}, "run_times": {"this_property": ["r²SCAN+rVV10 finite-difference Γ-point phonons with their ground state (6 atoms, 150 k-points, spin-polarised): 75 s on 16 vCPUs (Intel Xeon).", "r²SCAN+rVV10 single point with Berry-phase polarisation, 6 runs (6 atoms, 320 k-points, spin-polarised): 27 to 43 s each on 4 vCPUs (Intel Xeon), summing to 3.9 min.", "r²SCAN+rVV10 single point with Berry-phase polarisation, 3 runs (6 atoms, 320 k-points, spin-polarised): 9 to 59 s each on 16 vCPUs, summing to 97 s.", "HSE06 single point (6 atoms, 75 k-points, spin-polarised): 29 s on 16 vCPUs (Intel Xeon).", "HSE06 DFPT permittivity and Born charges with their ground state (6 atoms, 75 k-points, 1,152-point non-uniform k-mesh for the field's response in a reduced basis, 18-point k-mesh for the exact exchange in that response, spin-polarised): 15 min on 32 vCPUs (Intel Xeon).", "Together these used 9.2 vCPU-hours."]}}